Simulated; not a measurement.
{"material": "amorphous SiO₂/largely crystalline HfO₂ with an oxide layer of 50% Ga and 50% Nb", "family": "dipole layers between amorphous silica and largely crystalline hafnia", "design": {"dopant": "Ga", "codopant": "Nb", "share": 50}, "added_cations_1e14_per_cm2": {"Ga": 3.63, "Nb": 3.63}, "method": "Learned potentials made this structure. NEP89 quenched the two films, and PET-MAD relaxed them, and then, with every mass set to 25 u, melted the middle of the stack at 5000 K, held it at 3200 K for 4.5 ps, cooled it to 1400 K in 9 ps and then to 100 K, and relaxed it. r²SCAN at 500 eV (PAW, Γ point, dipole correction) then relaxed it for up to 12 steps, towards 0.12 eV/Å. Atoms tagged 0 stayed where the potentials put them, and those tagged 2 moved as one body. The undoped stacks' and crystalline oxides' values were calculated beforehand in the DFT code, with the same PAW files. A threshold shift is the vacuum step of a blank, which is the same stack with a layer of HfO₂, less this stack's.", "check_against_measurements": "This method missed its check: for six elements, differences between mean shifts were 0.32 V off, where 0.25 was allowed and predicting no change gives 0.44. That supports a large change's direction, and not its size. The other quantities are unchecked. No measured shift was compared for Ga. No measured shift was compared for Nb.", "limits": "There is no silicon channel, gate metal or fixed charge, and the layer was put at the interface by hand. The potentials have no explicit long-range electrostatics. PET-MAD's energies favour large dipoles more than r²SCAN's do, so it probably exaggerates differences between layers. The slab's free faces can set its gap. The melt's height is fixed by an assumed volume for each oxide, which the added thickness mostly repeats.", "note": "This is one small glass. Its step scatters from glass to glass by 0.6 to 1.2 V, depending on the layer, so only the mean of many is a prediction. A state's shares are as the DFT code divides it among the atoms, and another division would give other shares.", "zero_of_the_shifts": "The blank only adds HfO₂ to HfO₂, which should shift nothing, yet its vacuum step lies 0.26 ± 0.05 V from that of the stack with no layer, for an unknown cause. So the zero of these shifts is unsure by about that much, and those from the blank were mostly more negative than the measured ones. This layer's mean shift is negative from the blank and positive from the stack with no layer, so the calculation doesn't show which way it moves a threshold.", "threshold_shift_of_all_cells_V": {"mean": -0.053, "standard_error": 0.07, "cells": 127, "mean_from_the_stack_with_no_layer": 0.209}, "r2SCAN": {"vacuum_step_hafnia_less_silica_eV": -2.079, "slab_gap_eV": 3.243, "highest_filled_state_shares": {"O": 0.95, "Si": 0.02, "Hf": 0.0, "Nb": 0.0, "Ga": 0.02}, "lowest_empty_state_shares": {"O": 0.32, "Si": 0.0, "Hf": 0.05, "Nb": 0.62, "Ga": 0.0}, "threshold_shift_V": 1.053, "largest_force_left_eV_per_angstrom": 0.238, "dopants": {"Ga": {"effective_coordination_number": 4.21, "oxygen_bond_angstrom": 1.864, "share_of_its_oxygens_on_Si": 0.47, "share_of_its_oxygens_on_Hf": 0.47}, "Nb": {"effective_coordination_number": 4.21, "oxygen_bond_angstrom": 1.888, "share_of_its_oxygens_on_Si": 0.27, "share_of_its_oxygens_on_Hf": 0.47}}, "Si_O_Si_bridges": 40, "oxygens_on_one_Si": 16, "O_O_bonds": 0}, "structure_from_the_learned_potentials": {"cell_angstrom": [10.5, 10.5, 29.0], "elements": "O Si O Si O O O O O O Si O Si O O O O Si O Si O O O Si O O Si O O O O Si Si Si O O Si O Si O O O O O O O Si Si Si O Si O Si Si O Si O O O O Si O Si Si O O O O O O Si O O Hf O O O O O O O Hf O O Hf O O Hf Hf Hf Hf O O O O O Hf O O O O O Hf O Hf Hf Hf O Hf O Hf Hf O O O Hf O Hf Hf O O O O Hf O O O O O O Hf O O Hf O O Hf O O Hf Hf O O O O O O O O O Nb Nb O Nb Ga Ga O O Ga O Nb O O O O Ga O O", "tags": "100011000101101101011011100110011111000111001110001001111000010000000100112112122211122211122211212112212121122112112112212212222112221121122211111111111111111111111111", "positions_angstrom": [[1.27, 3.406, 9.997], [8.499, 0.38, 6.428], [6.005, 5.307, 8.02], [9.253, 5.872, 6.963], [3.351, 2.48, 11.455], [6.052, 5.572, 12.041], [2.183, 1.842, 8.209], [8.112, 10.235, 7.871], [0.698, 2.908, 6.289], [6.767, 9.149, 9.645], [9.8, 2.844, 7.136], [8.134, 5.012, 9.922], [0.984, 1.949, 9.308], [5.594, 0.103, 7.402], [3.727, 4.798, 12.923], [9.358, 9.742, 11.032], [1.512, 9.627, 7.878], [7.897, 8.968, 10.864], [10.091, 1.973, 8.472], [8.994, 6.355, 9.797], [4.132, 4.369, 9.483], [7.318, 10.379, 5.416], [6.832, 1.116, 9.638], [4.72, 6.176, 12.657], [4.222, 3.984, 16.568], [7.854, 5.862, 6.131], [1.434, 7.113, 6.114], [1.573, 9.167, 11.775], [2.977, 8.451, 9.772], [1.994, 0.681, 5.848], [9.397, 4.352, 7.502], [3.042, 8.557, 11.377], [0.361, 10.278, 11.52], [2.254, 4.751, 13.722], [5.035, 7.139, 13.929], [6.465, 6.008, 18.212], [5.011, 2.874, 6.213], [5.503, 6.865, 5.913], [4.252, 7.87, 5.921], [8.244, 7.428, 10.742], [3.57, 7.049, 11.806], [0.94, 0.735, 10.339], [9.069, 6.907, 8.227], [4.816, 9.271, 5.205], [10.458, 6.222, 10.559], [5.835, 1.104, 12.059], [10.432, 5.909, 12.182], [2.5, 8.381, 8.269], [2.096, 2.129, 6.604], [8.59, 2.023, 6.406], [5.622, 10.072, 12.519], [5.71, 4.23, 5.632], [5.738, 3.947, 8.897], [0.729, 4.07, 18.924], [6.975, 9.235, 12.187], [6.737, 1.987, 11.005], [1.321, 4.864, 12.347], [1.685, 7.072, 7.734], [0.053, 6.23, 5.995], [9.991, 10.393, 6.122], [1.025, 9.971, 6.348], [6.146, 3.364, 10.316], [6.66, 10.376, 8.584], [6.28, 5.552, 6.42], [3.852, 8.416, 7.388], [5.303, 1.534, 5.331], [3.381, 3.003, 6.179], [5.571, 2.79, 7.758], [1.128, 8.597, 5.519], [0.177, 0.672, 12.842], [5.718, 0.02, 5.779], [2.946, 6.941, 5.428], [10.121, 10.337, 17.974], [2.799, 2.636, 16.206], [6.335, 9.26, 21.975], [5.413, 2.758, 19.013], [0.702, 8.016, 19.717], [6.332, 4.013, 21.976], [2.738, 9.452, 18.539], [8.085, 3.687, 23.787], [8.085, 8.939, 23.788], [4.583, 5.128, 22.27], [1.103, 5.294, 20.098], [4.749, 8.215, 16.664], [9.789, 6.681, 19.658], [9.834, 9.262, 21.972], [1.091, 1.245, 23.735], [8.083, 10.376, 22.262], [8.618, 5.84, 16.725], [2.653, 1.022, 19.674], [6.824, 4.156, 19.18], [9.837, 1.287, 21.781], [4.585, 1.245, 23.734], [2.831, 4.015, 21.977], [10.057, 2.608, 17.897], [9.159, 7.503, 17.672], [4.585, 10.375, 22.263], [4.526, 0.29, 20.122], [1.082, 3.685, 23.795], [1.064, 8.511, 15.894], [10.001, 5.058, 18.337], [6.334, 6.538, 21.785], [2.833, 7.791, 23.366], [7.974, 2.592, 19.782], [2.833, 2.538, 23.362], [8.301, 9.293, 18.14], [9.834, 2.541, 23.363], [0.29, 7.158, 13.119], [2.558, 7.483, 19.825], [1.08, 8.938, 23.789], [1.084, 5.126, 22.269], [9.77, 1.384, 19.601], [7.153, 6.625, 15.592], [2.836, 1.292, 21.775], [8.227, 0.055, 20.09], [3.854, 4.895, 18.234], [4.58, 3.685, 23.79], [6.38, 7.206, 19.817], [1.342, 10.024, 17.008], [9.837, 4.01, 21.976], [8.077, 1.248, 23.732], [0.988, 0.17, 20.186], [1.09, 6.498, 23.739], [1.083, 10.378, 22.262], [8.242, 7.997, 19.877], [2.838, 6.541, 21.782], [2.832, 9.266, 21.98], [9.834, 6.537, 21.785], [8.086, 6.497, 23.74], [8.009, 5.433, 20.228], [6.389, 1.043, 19.472], [6.332, 1.288, 21.776], [4.585, 8.935, 23.788], [6.335, 7.789, 23.367], [6.394, 9.217, 18.855], [10.012, 5.813, 15.505], [9.834, 7.794, 23.364], [4.886, 5.165, 20.035], [4.518, 8.021, 19.846], [6.332, 2.54, 23.36], [8.086, 5.127, 22.267], [4.584, 6.495, 23.744], [2.532, 1.377, 17.758], [2.038, 3.979, 17.916], [1.864, 3.272, 14.393], [0.951, 2.712, 19.878], [6.977, 1.93, 15.473], [9.604, 2.348, 15.152], [5.575, 9.883, 14.189], [9.104, 5.148, 12.626], [6.002, 8.011, 15.347], [8.602, 2.339, 16.675], [7.875, 2.713, 11.858], [5.719, 0.681, 15.736], [7.65, 4.578, 11.667], [4.599, 9.233, 18.279], [2.226, 5.896, 14.804], [1.46, 0.964, 15.59], [0.752, 7.021, 14.888], [4.192, 1.571, 15.236], [2.878, 3.982, 10.839], [2.915, 6.557, 18.174], [7.186, 9.358, 16.203], [7.845, 0.94, 17.772], [5.212, 0.457, 17.53], [0.55, 1.726, 14.197], [4.223, 9.542, 11.913], [7.751, 3.956, 17.202]]}, "structure_after_r2SCAN": {"cell_angstrom": [10.5, 10.5, 29.0], "elements": "O Si O Si O O O O O O Si O Si O O O O Si O Si O O O Si O O Si O O O O Si Si Si O O Si O Si O O O O O O O Si Si Si O Si O Si Si O Si O O O O Si O Si Si O O O O O O Si O O Hf O O O O O O O Hf O O Hf O O Hf Hf Hf Hf O O O O O Hf O O O O O Hf O Hf Hf Hf O Hf O Hf Hf O O O Hf O Hf Hf O O O O Hf O O O O O O Hf O O Hf O O Hf O O Hf Hf O O O O O O O O O Nb Nb O Nb Ga Ga O O Ga O Nb O O O O Ga O O", "tags": "100011000101101101011011100110011111000111001110001001111000010000000100112112122211122211122211212112212121122112112112212212222112221121122211111111111111111111111111", "positions_angstrom": [[1.228, 3.372, 10.004], [8.499, 0.38, 6.428], [6.005, 5.307, 8.02], [9.253, 5.872, 6.963], [3.38, 2.371, 11.285], [5.999, 5.536, 11.946], [2.183, 1.842, 8.209], [8.112, 10.235, 7.871], [0.698, 2.908, 6.289], [6.752, 9.116, 9.608], [9.8, 2.844, 7.136], [8.088, 4.96, 9.873], [0.978, 1.921, 9.298], [5.594, 0.103, 7.402], [3.671, 4.688, 12.789], [9.346, 9.665, 10.963], [1.512, 9.627, 7.878], [7.876, 8.914, 10.818], [10.091, 1.973, 8.472], [8.952, 6.308, 9.768], [4.121, 4.368, 9.437], [7.318, 10.379, 5.416], [6.832, 1.086, 9.66], [4.638, 6.073, 12.537], [4.121, 3.877, 16.364], [7.854, 5.862, 6.131], [1.434, 7.113, 6.114], [1.554, 9.142, 11.765], [2.965, 8.44, 9.767], [1.994, 0.681, 5.848], [9.397, 4.352, 7.502], [3.008, 8.517, 11.36], [0.33, 10.23, 11.458], [2.224, 4.676, 13.641], [4.89, 6.953, 13.882], [5.933, 5.852, 18.016], [5.011, 2.874, 6.213], [5.503, 6.865, 5.913], [4.252, 7.87, 5.921], [8.194, 7.365, 10.726], [3.492, 6.98, 11.747], [0.938, 0.68, 10.294], [9.069, 6.907, 8.227], [4.816, 9.271, 5.205], [10.413, 6.143, 10.512], [5.791, 1.049, 12.057], [10.39, 5.847, 12.131], [2.5, 8.381, 8.269], [2.096, 2.129, 6.604], [8.59, 2.023, 6.406], [5.608, 10.014, 12.503], [5.71, 4.23, 5.632], [5.738, 3.947, 8.897], [0.712, 4.201, 18.831], [6.968, 9.197, 12.148], [6.69, 1.954, 11.018], [1.239, 4.785, 12.323], [1.685, 7.072, 7.734], [0.053, 6.23, 5.995], [9.991, 10.393, 6.122], [1.025, 9.971, 6.348], [6.099, 3.327, 10.322], [6.66, 10.376, 8.584], [6.28, 5.552, 6.42], [3.852, 8.416, 7.388], [5.303, 1.534, 5.331], [3.381, 3.003, 6.179], [5.571, 2.79, 7.758], [1.128, 8.597, 5.519], [0.088, 0.641, 12.758], [5.718, 0.02, 5.779], [2.946, 6.941, 5.428], [9.851, 10.188, 17.854], [2.84, 2.426, 16.047], [6.092, 9.264, 21.836], [5.242, 2.816, 18.867], [0.475, 7.985, 19.555], [6.089, 4.017, 21.838], [2.501, 9.427, 18.429], [7.842, 3.691, 23.648], [7.842, 8.942, 23.649], [4.34, 5.132, 22.131], [0.995, 5.412, 19.974], [4.573, 8.167, 16.517], [9.557, 6.67, 19.508], [9.59, 9.265, 21.833], [0.848, 1.249, 23.596], [7.84, 10.38, 22.123], [8.642, 5.792, 16.462], [2.514, 0.869, 19.514], [6.776, 4.061, 18.874], [9.594, 1.291, 21.642], [4.342, 1.249, 23.595], [2.588, 4.018, 21.838], [9.704, 2.164, 17.512], [8.931, 7.402, 17.562], [4.342, 10.379, 22.124], [4.355, 0.238, 20.032], [0.839, 3.689, 23.656], [0.968, 8.491, 15.777], [9.889, 4.98, 18.191], [6.091, 6.541, 21.646], [2.59, 7.795, 23.228], [7.825, 2.522, 19.523], [2.59, 2.542, 23.223], [8.056, 9.201, 18.044], [9.591, 2.545, 23.224], [0.274, 7.132, 13.011], [2.314, 7.328, 19.66], [0.836, 8.942, 23.65], [0.841, 5.13, 22.131], [9.588, 1.33, 19.403], [7.124, 6.64, 15.461], [2.593, 1.295, 21.636], [7.964, 0.031, 19.857], [3.874, 4.95, 18.0], [4.336, 3.689, 23.652], [6.065, 7.087, 19.659], [1.101, 10.007, 16.898], [9.594, 4.014, 21.837], [7.834, 1.252, 23.593], [0.768, 0.196, 20.044], [0.847, 6.502, 23.6], [0.839, 10.381, 22.123], [7.984, 7.905, 19.754], [2.595, 6.545, 21.644], [2.589, 9.27, 21.841], [9.59, 6.541, 21.646], [7.842, 6.501, 23.602], [7.726, 5.395, 20.026], [6.146, 1.031, 19.283], [6.089, 1.292, 21.637], [4.342, 8.939, 23.649], [6.092, 7.793, 23.228], [6.146, 9.008, 18.691], [10.103, 5.762, 15.359], [9.591, 7.797, 23.225], [4.508, 5.235, 19.983], [4.236, 7.985, 19.75], [6.089, 2.544, 23.221], [7.843, 5.131, 22.128], [4.341, 6.498, 23.606], [2.248, 1.347, 17.662], [2.024, 3.971, 17.91], [1.891, 3.18, 14.287], [0.512, 2.825, 19.664], [6.875, 1.769, 15.065], [9.493, 2.528, 14.828], [5.56, 9.73, 14.158], [9.038, 5.14, 12.597], [5.822, 7.91, 15.211], [8.387, 2.334, 16.258], [7.833, 2.68, 11.866], [5.83, 0.478, 15.826], [7.61, 4.533, 11.619], [4.355, 9.13, 18.153], [2.254, 5.857, 14.682], [1.261, 0.914, 15.459], [0.806, 7.014, 14.745], [4.172, 1.219, 15.281], [2.881, 3.907, 10.772], [2.752, 6.523, 17.967], [7.028, 9.269, 16.124], [7.326, 0.906, 17.394], [4.932, 0.382, 17.57], [0.478, 1.765, 14.05], [4.22, 9.451, 11.906], [7.649, 3.975, 16.931]]}, "run_times": ["melt and quench of 2 cells with the learned potential PET-MAD, 64 runs (168 atoms): 3,096 to 5,842 s each on 4 vCPUs (AMD EPYC, Intel Xeon).", "r²SCAN relaxation, 127 runs (168 atoms): 116 to 860 s each on 16 vCPUs (AMD EPYC, Intel Xeon).", "HSE06 single point, 4 runs (168 atoms): 423 to 811 s each on 16 vCPUs (AMD EPYC, Intel Xeon)."]}